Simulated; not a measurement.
{"material": "amorphous Si₈₃B₁₇ oxide", "family": "silicate glasses and oxynitrides", "design": {"base": "Si", "second": "B", "second_percent": 17, "third": null, "third_percent": 0, "fourth": null, "fourth_percent": 0, "nitrogen": 0}, "nominal_atomic_percent": {"B": 5.83, "O": 65.69, "Si": 28.47}, "method": "One cell of this glass, which learned potentials quenched from the melt and DFT then relaxed. One cell's values scatter about the glass's. Springs kept the hot anions from pairing. So fast a quench leaves more disorder than a real glass has, and the composition may really crystallise or unmix. VASP then calculated the cells in r²SCAN+rVV10 at one k-point, without spin. A cell counts as relaxed if no force is over 0.15 eV/Å. A learned potential proposes how the ions follow a strain or a field, and directions in which it slides are pinned. That can leave one cell's modulus a fifth too high. The moduli are Voigt's averages, an upper bound. Neighbours are counted within 1.32 times the cation's usual distance to its three nearest anions, and their means are over the cations. The mean bond length averages each kind of bond's median. The formation energy is from the elements' crystals and molecules, whose runs had their own cutoff and k-meshes, with no correction. The electrons' responses are plain r²SCAN's. The spectrum is of independent electrons on a finer mesh, with the empty bands raised by HSE06's shift. Tauc's line is fitted where α is 30,000 to 200,000 per cm, and no gap is given where it ends well below the cells' lowest transitions. The index is at 633 nm, from ε∞ in a finite field, with that spectrum's dispersion.", "check_against_measurements": {"summary": "Against measurements on dense films and bulk glasses of oxides and oxynitrides, this method's mean error, and its root-mean-square error in a change, were: density 1% low and 5% (45 cases); Young's modulus 18% low and 21% (29 cases); index 1% high and 3% (34 cases); dielectric constant κ 3% low and 37% (76 cases); Tauc gap 13% low and 23% (31 cases, and 1 with no value). Over amorphous materials of all sorts, they were 1% high and 2% for 50 bond lengths, and 1% high and 13% for 53 coordination numbers. No formation energy or thermal conductivity was compared.", "properties": {"density": {"bar": "met", "least_change_taken_as_resolved": "12%"}, "Young's modulus": {"bar": "missed, with an error in a change of 21% (23% among films), against a bar of 11% and 64% for predicting no change", "least_change_taken_as_resolved": "26%"}, "refractive index": {"bar": "missed, with an error in a change of 4.1% among films, against a bar of 3.5% and 19% for predicting no change", "least_change_taken_as_resolved": "7%"}, "dielectric constant κ": {"bar": "missed, with an error in a change of 37% (45% among films), against a bar of 15% and 90% for predicting no change", "least_change_taken_as_resolved": "57%"}, "Tauc gap": {"bar": "missed, with an error in a change of 23%, against a bar of 9% and 39% for predicting no change", "least_change_taken_as_resolved": "26%"}, "mean bond length": {"bar": "missed, with an error in a change of 2.7% among films, against a bar of 2% and 22% for predicting no change", "least_change_taken_as_resolved": "4%"}, "mean coordination number": {"bar": "missed, with an error in a change of 13% (15% among films), against a bar of 10% and 69% for predicting no change", "least_change_taken_as_resolved": "17%"}}}, "atoms_in_the_cell": {"B": 6, "O": 67, "Si": 29}, "density_g_per_cm3": 2.231, "youngs_modulus_gpa": 59.192, "mean_coordination": 3.829, "mean_bond_length_angstrom": 1.585, "formation_energy_ev_per_atom": -2.913, "bulk_modulus_gpa": 36.755, "shear_modulus_gpa": 24.031, "failures": [], "structure_from_the_learned_potential": {"cubic_cell_side_angstrom": 11.336, "positions_angstrom": {"B": [[11.176, 1.24, 8.953], [3.647, 3.956, 9.444], [2.949, 8.902, 7.217], [10.321, 6.724, 11.067], [1.351, 0.838, 4.287], [3.214, 5.849, 11.056]], "O": [[4.552, 1.173, 2.803], [2.575, 5.362, 5.894], [10.464, 3.635, 0.617], [5.565, 10.754, 6.592], [0.739, 0.009, 3.391], [3.859, 8.225, 6.445], [7.864, 4.0, 0.767], [5.249, 6.747, 4.712], [2.196, 4.924, 3.373], [6.183, 1.788, 4.766], [1.843, 2.994, 6.673], [0.42, 6.408, 4.471], [0.722, 10.068, 1.052], [5.865, 6.825, 9.373], [9.541, 6.111, 0.665], [6.648, 11.02, 3.366], [6.92, 1.926, 2.047], [10.629, 9.654, 7.738], [2.255, 1.794, 3.861], [6.882, 8.401, 2.843], [1.061, 0.701, 5.612], [9.475, 9.976, 1.01], [9.29, 7.083, 4.109], [1.626, 8.566, 7.184], [4.773, 9.249, 4.188], [0.992, 1.084, 8.24], [5.393, 9.695, 1.324], [3.247, 4.549, 8.289], [3.424, 9.917, 8.011], [7.248, 9.328, 5.233], [6.566, 8.589, 7.645], [5.877, 4.236, 4.464], [11.026, 8.712, 5.345], [8.162, 10.644, 7.344], [4.422, 3.32, 6.3], [3.723, 4.671, 10.589], [8.785, 1.681, 0.085], [4.655, 5.377, 2.497], [5.044, 9.221, 10.204], [3.265, 3.23, 1.782], [8.474, 7.215, 8.765], [2.779, 7.404, 4.207], [2.608, 5.771, 0.938], [7.042, 10.894, 11.086], [2.316, 0.805, 1.44], [8.552, 4.891, 5.254], [9.039, 9.915, 9.757], [10.98, 8.369, 2.682], [9.99, 0.717, 8.527], [3.945, 2.622, 9.526], [9.468, 4.704, 2.813], [10.874, 7.939, 0.024], [5.254, 0.584, 8.782], [6.292, 2.339, 10.739], [7.596, 8.475, 0.253], [10.552, 6.12, 9.851], [3.428, 7.04, 10.41], [10.779, 7.045, 7.396], [11.041, 1.17, 1.302], [7.052, 3.405, 6.721], [11.21, 1.916, 10.136], [5.467, 7.215, 0.634], [3.33, 0.867, 6.955], [7.201, 5.877, 3.116], [9.201, 4.905, 7.795], [6.917, 5.979, 7.1], [4.567, 0.438, 11.165]], "Si": [[9.437, 10.553, 8.325], [1.803, 1.393, 6.881], [6.372, 8.365, 1.325], [5.461, 10.434, 11.231], [10.814, 9.043, 1.222], [5.029, 1.564, 10.069], [0.871, 0.167, 1.768], [9.784, 6.304, 8.44], [5.874, 3.137, 5.612], [6.906, 9.855, 6.717], [10.364, 2.081, 0.172], [3.048, 4.061, 6.749], [7.419, 2.439, 0.58], [0.031, 8.493, 6.918], [6.094, 1.187, 3.246], [7.952, 4.77, 6.739], [6.36, 9.532, 3.898], [3.187, 4.808, 2.119], [8.636, 5.642, 3.836], [5.72, 5.6, 3.675], [9.312, 4.606, 1.204], [6.945, 7.149, 8.22], [1.976, 6.019, 4.528], [10.785, 7.673, 4.129], [8.328, 9.878, 11.19], [3.112, 1.773, 2.46], [4.388, 11.183, 7.616], [4.95, 7.604, 10.451], [4.153, 7.923, 4.888]]}}, "structure_relaxed_by_dft": {"cubic_cell_side_angstrom": 11.325, "positions_angstrom": {"B": [[11.178, 1.24, 8.953], [3.656, 3.963, 9.431], [2.946, 8.89, 7.21], [10.308, 6.723, 11.055], [1.354, 0.83, 4.292], [3.201, 5.849, 11.045]], "O": [[4.559, 1.162, 2.79], [2.57, 5.371, 5.886], [10.461, 3.641, 0.622], [5.562, 10.744, 6.578], [0.741, 0.0, 3.394], [3.853, 8.211, 6.433], [7.859, 4.003, 0.766], [5.244, 6.732, 4.707], [2.191, 4.917, 3.372], [6.179, 1.776, 4.762], [1.839, 2.999, 6.669], [0.413, 6.411, 4.464], [0.72, 10.058, 1.048], [5.851, 6.819, 9.36], [9.519, 6.116, 0.661], [6.657, 11.001, 3.349], [6.924, 1.927, 2.048], [10.613, 9.635, 7.744], [2.267, 1.783, 3.865], [6.881, 8.383, 2.834], [1.07, 0.691, 5.619], [9.458, 9.975, 1.016], [9.271, 7.086, 4.12], [1.623, 8.55, 7.178], [4.777, 9.236, 4.179], [1.007, 1.091, 8.242], [5.374, 9.673, 1.329], [3.254, 4.561, 8.277], [3.426, 9.905, 8.003], [7.249, 9.311, 5.226], [6.561, 8.583, 7.638], [5.868, 4.22, 4.445], [11.013, 8.715, 5.343], [8.155, 10.641, 7.333], [4.411, 3.323, 6.283], [3.717, 4.669, 10.584], [8.786, 1.681, 0.091], [4.646, 5.376, 2.485], [5.031, 9.216, 10.198], [3.266, 3.223, 1.784], [8.464, 7.203, 8.76], [2.777, 7.401, 4.186], [2.591, 5.764, 0.938], [7.023, 10.892, 11.097], [2.319, 0.796, 1.441], [8.535, 4.885, 5.248], [9.019, 9.916, 9.75], [10.961, 8.365, 2.679], [9.991, 0.719, 8.52], [3.962, 2.628, 9.502], [9.47, 4.707, 2.816], [10.858, 7.94, 0.019], [5.256, 0.573, 8.779], [6.295, 2.331, 10.729], [7.585, 8.467, 0.244], [10.542, 6.111, 9.841], [3.412, 7.042, 10.399], [10.763, 7.033, 7.381], [11.035, 1.176, 1.318], [7.039, 3.395, 6.717], [11.208, 1.909, 10.14], [5.46, 7.197, 0.626], [3.337, 0.871, 6.948], [7.195, 5.867, 3.104], [9.189, 4.89, 7.793], [6.908, 5.973, 7.088], [4.55, 0.446, 11.157]], "Si": [[9.427, 10.55, 8.319], [1.809, 1.398, 6.881], [6.363, 8.346, 1.319], [5.44, 10.427, 11.232], [10.797, 9.039, 1.219], [5.029, 1.564, 10.058], [0.872, 0.164, 1.772], [9.775, 6.291, 8.431], [5.864, 3.128, 5.602], [6.904, 9.846, 6.708], [10.364, 2.085, 0.183], [3.043, 4.07, 6.74], [7.419, 2.44, 0.581], [0.031, 8.483, 6.916], [6.099, 1.178, 3.24], [7.94, 4.758, 6.736], [6.365, 9.516, 3.888], [3.179, 4.802, 2.115], [8.627, 5.642, 3.834], [5.714, 5.588, 3.663], [9.305, 4.612, 1.206], [6.936, 7.141, 8.212], [1.97, 6.02, 4.518], [10.767, 7.677, 4.127], [8.312, 9.877, 11.183], [3.118, 1.765, 2.461], [4.389, 11.171, 7.608], [4.935, 7.599, 10.437], [4.151, 7.911, 4.878]]}}, "run_times": ["melt and quench on the learned potential PET-MAD-S 1.6 (with VASP's single points, to correct its pressure), 3 runs (99 to 102 atoms): 2,491 to 2,743 s each on 4 vCPUs (Intel Xeon).", "r²SCAN+rVV10 relaxation in VASP, 6 runs (99 to 102 atoms): 306 to 498 s each on 16 vCPUs (AMD EPYC).", "r²SCAN response to a field in VASP, 4 runs (99 to 102 atoms): 847 to 1,536 s each on 16 vCPUs (AMD EPYC).", "r²SCAN+rVV10 force constants in VASP, 4 runs (99 to 102 atoms): 443 to 759 s each on 16 vCPUs (AMD EPYC, Intel Xeon).", "r²SCAN+rVV10 elastic constants in VASP, 6 runs (99 to 102 atoms): 660 to 1,003 s each on 16 vCPUs (AMD EPYC, Intel Xeon).", "HSE06 levels in VASP, 4 runs (99 to 102 atoms): 112 to 170 s each on 16 vCPUs (AMD EPYC).", "r²SCAN optical spectrum in VASP, 4 runs (99 to 102 atoms): 359 to 588 s each on 16 vCPUs (AMD EPYC, Intel Xeon).", "melt and quench on the learned potential PET-MAD-S 1.6, 3 runs (102 atoms): 3,012 to 5,733 s each on 4 vCPUs (AMD EPYC, Intel Xeon).", "r²SCAN response to a field in VASP (again, by damped steps, as the Born charges had missed their sum rule), 3 runs (102 atoms): 1,572 to 2,538 s each on 16 vCPUs (AMD EPYC)."]}